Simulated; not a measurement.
{"formula": "C15H13MnNO5", "space_group": "P-1", "property": "magnetic ground state among collinear orders", "method": {"name": "r²SCAN+rVV10", "program": "dft", "known_error": "On insulators without a U in our tests, it told rightly whether a magnet has a net moment or is an antiferromagnet in 124 of 135, missed measured ordered moments by 0.4 μB on average, and gave an order to 9 of 22 that really have none. Its competing phases and elements may have used one too. Put on one zero, their energies agreed within 0.13 meV per atom in nine of ten, but about one magnetic run in fifty ended in another state."}, "notes": ["The moments are spins alone, and a site's is that within a sphere whose radius is about 0.4 of its atom's shortest bond.", "A label such as Mn1 counts that element's sites, in the structure's order.", "Without a U, the gap in r²SCAN+rVV10 of a compound with moments on an open d shell can be several times too narrow."], "caution": "Some of these results are doubtful; see the notes after them.", "structure": {"cell": {"a": 7.309, "b": 10.172, "c": 10.779, "alpha": 114.18, "beta": 104.28, "gamma": 96.36}, "sites": [["N", "2i", 0.1793, 0.7281, 0.9227], ["H", "2i", 0.0918, 0.577, 0.4826], ["H", "2i", 0.0222, 0.6849, 0.7185], ["H", "2i", 0.032, 0.7257, 0.4474], ["H", "2i", 0.0802, 0.3127, 0.8097], ["H", "2i", 0.192, -0.005, 0.3389], ["H", "2i", 0.2374, 0.661, 0.4156], ["H", "2i", 0.2513, 0.2883, 0.4607], ["H", "2i", 0.3614, 0.5678, 0.1972], ["H", "2i", 0.2028, 0.3889, 0.0818], ["H", "2i", 0.3585, 0.0496, 0.5938], ["H", "2i", 0.3395, 0.7686, 0.1254], ["H", "2i", 0.3637, 0.5205, 0.6935], ["H", "2i", 0.4299, 0.4304, 0.0641], ["Mn", "1a", 0, 0, 0], ["Mn", "1d", 0.5, 0, 0], ["C", "2i", 0.0342, 0.4811, 0.7414], ["C", "2i", 0.0869, 0.626, 0.4095], ["C", "2i", 0.0731, 0.6327, 0.7854], ["C", "2i", 0.0932, 0.0321, 0.6432], ["C", "2i", 0.1095, -0.0034, 0.4103], ["C", "2i", 0.1096, 0.4307, 0.8409], ["C", "2i", 0.1916, 0.0637, 0.7962], ["C", "2i", 0.2015, 0.0285, 0.552], ["C", "2i", 0.2215, 0.5307, 0.9816], ["C", "2i", 0.2534, 0.6808, 0.0205], ["C", "2i", 0.3083, 0.4779, 0.088], ["C", "2i", 0.3596, 0.3818, 0.4788], ["C", "2i", 0.3682, 0.2326, 0.23], ["C", "2i", 0.4225, 0.5103, 0.6081], ["C", "2i", 0.4368, 0.3709, 0.3698], ["O", "2i", 0.0949, 0.1028, 0.8821], ["O", "2i", 0.2008, 0.1546, 0.1975], ["O", "2i", 0.2146, 0.8724, 0.9632], ["O", "2i", 0.3638, 0.049, 0.8277], ["O", "2i", 0.4803, 0.2047, 0.1559]], "relaxed_in": "r²SCAN+rVV10", "starting_structure": "a measured one from the Crystallography Open Database"}, "values": {"magnetic_order": "ferrimagnetic", "kind_of_order_is_decided_in_this_method": true, "net_moment_μB_per_formula_unit": 0.0, "site_moments_μB": {"Mn1": 4.09, "Mn2": -4.15}, "list_of_orders": [{"order": "spins opposed in all of the Mn1–Mn2 pairs at 3.65 Å, all of the Mn1–Mn1 pairs at 10.17 Å and none of the Mn1–Mn2 pairs at 10.49 Å", "energy_meV_per_magnetic_atom": -4.5}, {"order": "spins opposed in all of the Mn1–Mn2 pairs at 3.65 Å, none of the Mn1–Mn1 pairs at 10.17 Å and none of the Mn1–Mn2 pairs at 10.49 Å", "energy_meV_per_magnetic_atom": -4.3}, {"order": "spins opposed in all of the Mn1–Mn2 pairs at 3.65 Å, all of the Mn1–Mn1 pairs at 10.17 Å and all of the Mn1–Mn2 pairs at 10.49 Å", "energy_meV_per_magnetic_atom": -4.2}, {"order": "the ground state's order (spins opposed in all of the Mn1–Mn2 pairs at 3.65 Å, none of the Mn1–Mn1 pairs at 10.17 Å and all of the Mn1–Mn2 pairs at 10.49 Å)", "energy_meV_per_magnetic_atom": -4.0}, {"order": "parallel spins", "energy_meV_per_magnetic_atom": 0}]}, "ground_state": {"method": "r²SCAN+rVV10", "program": "dft", "energy_above_hull_meV_per_atom": 205}, "notes_on_the_results": {"notes": ["By their coarse meshes of k-points, the list's energies can be several meV off.", "Its opposed Mn moments are equal, as in an antiferromagnet, and it counts as ferrimagnetic only because no symmetry relates their sites. Spins are opposed in all of the Mn1–Mn2 pairs at 3.65 Å.", "No state is clearly lower than this one, of those found from ten collinear starts. The list's distances and energies, per Mn, are from rougher runs with fewer k-points, on the structure relaxed from parallel spins. With the full k-points, and relaxed only where that promised a gain, this state lies 4.0 meV per Mn below parallel spins. Relaxing this order promised next to no gain, so its structure is the one to which the parallel start relaxed. The list leaves out further states, from −2.7 up."]}}